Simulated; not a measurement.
{"formula": "K2AlF5", "space_group": "P4/mmm", "property": "surface energy and band edges", "of": {"face": "(1 0 0)", "termination": "half a plane of K, with 2 F at 1.69 Å beneath it as cut"}, "method": {"name": "r²SCAN on a slab, with HSE06 for the band edges that are marked so", "program": "dft", "known_error": "In our tests on ten faces, ionisation energies were on average 0.4 eV off in HSE06 and 0.8 in r²SCAN, and up to 1.1 and 1.7 too low (MgO), and seven faces' affinities 0.3 and 0.4 eV off on average, and up to 0.9 and 1.2; the surface energy is untested."}, "notes": ["The cut leaves half of one plane on each side, and a face that ends in a whole plane can have very different values.", "The cut breaks 23.0 K–F (2.80 to 2.95 Å) bonds per nm², for the two new faces together.", "The slab is bare and stoichiometric. A learned potential (PET-OMat) chose its cut and starting positions, from which r²SCAN relaxed it, with its middle held. A reconstruction may have been missed.", "The remaining notes are on the crystal's structure and ground state.", "A real form can lie above another if it is made at high pressure or temperature. DFT can also misrank two forms, as r²SCAN puts rutile above anatase, and hcp Co above bcc.", "The gap of a halide in r²SCAN is typically 25 to 35% too narrow, by our tests."], "caution": "Some of these results are doubtful; see the notes after them.", "values": {"surface_energy_J_per_m2": 0.3, "ionisation_energy_eV": 6.05, "electron_affinity_eV": -1.39, "ionisation_energy_hse06_eV": 7.17, "electron_affinity_hse06_eV": -1.49, "tensile_surface_stress_averaged_over_directions_N_per_m": -0.1, "outer_atoms_move_out_from_slab_middle_A": {"K": -0.28}}, "structure": {"cell": {"a": 5.901, "c": 3.69}, "sites": [["K", "2e", 0, 0.5, 0.5], ["Al", "1a", 0, 0, 0], ["F", "1b", 0, 0, 0.5], ["F", "4j", 0.2142, 0.2142, 0]], "relaxed_in": "r²SCAN", "starting_structure": "a measured one from the Crystallography Open Database", "slab": {"atoms": 64, "thickness_A": 23.6, "surface_cell": {"a": 6.96, "b": 6.96, "gamma": 64.0}}}, "ground_state": {"method": "r²SCAN", "program": "dft", "energy_above_hull_meV_per_atom": 10, "magnetic_order": "none"}, "notes_on_the_results": {"notes": ["The slab's lowest empty level lies 1.4 eV below the crystal's conduction band. It isn't counted as a state of the face, since it is bound by under 0.7 eV, if at all, and so probably spreads into the vacuum.", "The gap is wider than any in our tests, so the band edges may be off by more than in those.", "The remaining notes are on the crystal's structure and ground state.", "The crystal lies 10 meV per atom above another structure of this formula, one built by analogy with a form of K₂FeF₅, in space group Pnma."]}, "run_times": {"this_property": ["The learned potential PET-OMat, first guess at the structure, which DFT may not use (8 atoms): 17 s on 4 vCPUs (Intel Xeon).", "The learned potential PET-OMat, screening and relaxations of candidate slabs, 3 runs (at most 128 atoms): from 73 s (1 face) to 14 min (12 faces) on 16 vCPUs (AMD EPYC), summing to 17 min.", "r²SCAN relaxation in a fixed cell, 8 runs (cell with vacuum): from 14 s (32 atoms, 9 k-points, 5 steps) to 47 s (48 atoms, 9 k-points, 6 steps) on 16 vCPUs, summing to 3.5 min.", "r²SCAN single point, 9 runs: from 6 s (8 atoms, 96 k-points) to 33 s (48 atoms, 9 k-points, cell with vacuum) on 4 vCPUs (AMD EPYC), summing to 2.9 min.", "r²SCAN single point, 8 runs (cell with vacuum): from 8 s (64 atoms, 9 k-points) to 40 s (96 atoms, 8 k-points) on 16 vCPUs, summing to 2.6 min.", "r²SCAN single point with band energies, 4 runs (cell with vacuum): from 31 s (64 atoms, 9 k-points, bands at 13 k-points) to 76 s (96 atoms, 8 k-points, bands at 18 k-points) on 16 vCPUs (AMD EPYC), summing to 3.1 min.", "r²SCAN single point with band energies (8 atoms, 54 k-points, bands at 1 k-point): 4 s on 4 vCPUs (AMD EPYC).", "HSE06 single point with band energies (8 atoms, 54 k-points, bands at 3 k-points): 6 s on 16 vCPUs (Intel Xeon).", "HSE06 single point, 4 runs (cell with vacuum): from 23 s (32 atoms, 6 k-points) to 63 s (48 atoms, 4 k-points) on 16 vCPUs (AMD EPYC), summing to 3.1 min.", "Together these used 8.1 vCPU-hours.", "These runs were for 4 cuts of its faces together."]}}